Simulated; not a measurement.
{"formula": "Tl2Pu2HfSe6", "space_group": "C2/m", "property": "magnetic ground state among collinear orders", "method": {"name": "r²SCAN+rVV10", "program": "dft", "known_error": "On compounds of Ce, Yb and the actinides in our tests, it told rightly whether a magnet has a net moment or is an antiferromagnet in 29 of 41, and gave moments to 30 of 43 that have no magnetic order."}, "notes": ["The moments are spins alone, and a site's is that within a sphere whose radius is about 0.4 of its atom's shortest bond.", "A label such as Se1 counts that element's sites, in the structure's order.", "The values with spin–orbit coupling rest on a further run, with no atom moved and the spins started along c. All the others leave it out. A small change in an actinide's spin doesn't show that the coupling matters little.", "A partly filled 5f shell has several states in r²SCAN, and a calculation can end in one that is up to 0.1 eV per atom above the lowest, with another gap and another ranking of the magnetic orders.", "The moments on plutonium are the spins alone, without the orbital moment, which opposes the spin and is usually as large or larger. The real moments on plutonium, and their order, may be quite different, or they may vanish. With five 5f electrons plutonium's real moment is about 1 μB at most, and with six it is zero, so a larger spin here doesn't mean a larger real moment.", "r²SCAN puts the filled 5f levels of plutonium too high and the empty ones too low, so the real gap may be much wider than r²SCAN's."], "caution": "Some of these results are doubtful; see the notes after them.", "structure": {"cell": {"a": 7.175, "b": 12.236, "c": 7.987, "beta": 107.83}, "sites": [["Tl", "4g", 0, 0.1714, 0], ["Pu", "4h", 0, 0.3328, 0.5], ["Hf", "2c", 0, 0, 0.5], ["Se", "4i", 0.2378, 0, 0.2956], ["Se", "8j", 0.2265, 0.1544, 0.7037]], "relaxed_in": "r²SCAN+rVV10", "starting_structure": "a calculated one from the Alexandria database"}, "values": {"magnetic_order": "ferromagnetic", "kind_of_order_is_decided_in_this_method": false, "net_moment_μB_per_formula_unit": 10.0, "magnetisation_T": 0.35, "site_moments_μB": {"Pu": 4.81, "Se1": -0.04, "Se2": -0.05}, "with_spin_orbit": {"sizes_of_spin_moments_μB": {"Pu": 4.62}, "net_spin_moment_μB_per_formula_unit": 9.7}, "without_it_on_the_same_k_points": {"sizes_of_spin_moments_μB": {"Pu": 4.81}, "net_spin_moment_μB_per_formula_unit": 10.0}, "list_of_orders": [{"order": "spins opposed in none of the Pu–Pu pairs at 4.09 Å, none at 4.12 Å and all at 7.95 Å", "energy_meV_per_magnetic_atom": -0.2}, {"order": "parallel spins", "energy_meV_per_magnetic_atom": 0}, {"order": "spins opposed in none of the Pu–Pu pairs at 4.09 Å, half at 4.12 Å and half at 7.95 Å", "energy_meV_per_magnetic_atom": 2.1}, {"order": "spins opposed in none of the Pu–Pu pairs at 4.09 Å, all at 4.12 Å and half at 7.95 Å", "energy_meV_per_magnetic_atom": 2.3}, {"order": "spins opposed in all of the Pu–Pu pairs at 4.09 Å, half at 4.12 Å and half at 7.95 Å", "energy_meV_per_magnetic_atom": 6.5}]}, "ground_state": {"method": "r²SCAN+rVV10", "program": "dft", "energy_above_hull_meV_per_atom": 28}, "notes_on_the_results": {"notes": ["By their coarse meshes of k-points, the list's energies can be several meV off.", "The magnetic order is undecided, since the lowest states are too close to rank with confidence. One of them has opposed spins and no net moment, and the values are for another.", "No state is clearly lower than this one, of those found from 11 collinear starts. The list's distances and energies, per Pu, are from rougher runs with fewer k-points, on the structure relaxed from parallel spins. With the full k-points, and relaxed only where that promised a gain, the best other state lies 0.2 meV per Pu lower. That is so slight that parallel spins are shown by convention. In the rougher runs, an opposed order at +2.3 meV per Pu has a gap in r²SCAN+rVV10 that is 0.40 eV wider than parallel spins'. The list leaves out further states, from +2.5 up."]}}